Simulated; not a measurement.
{"formula": "LiYGa4", "space_group": "P-6m2", "property": "surface energy and work function", "of": {"face": "(1 0 -1 1)", "terminations": ["half a plane of Li, with Ga at 0.47 Å beneath it as cut", "half a plane of Li, with Ga at 0.18 Å beneath it as cut"]}, "method": {"name": "r²SCAN on a slab", "program": "dft", "known_error": "In our r²SCAN tests, work functions were 0.2 eV too low on average and up to 0.7 (37 faces of 16 crystals), and five elements' mean surface energies within 21% of measurement; compounds' are untested."}, "notes": ["The surface stress is rough: in our test on one face of a metal, it went from 0.8 to 1.9 N/m with the mesh and the thickness.", "The cut leaves half of one plane on each side, and a face that ends in a whole plane can have very different values.", "The cut breaks 17.8 Li–Ga (2.80 to 3.13 Å), 17.8 Y–Ga (2.92 to 3.28 Å), 8.9 Ga–Ga (2.55 to 3.08 Å) and 3.0 Li–Y (3.46 Å) bonds per nm², for the two new faces together.", "The slab's two sides differ, so its energy and stress are their means, and any pair of numbers is in the order of the terminations.", "The slab is bare and stoichiometric. A learned potential (PET-OMat) chose its cut and starting positions, from which r²SCAN relaxed it, with its middle held. A reconstruction may have been missed, and no other thickness was tried."], "caution": "Some of these results are doubtful; see the notes after them.", "structure": {"cell": {"a": 4.297, "c": 6.911}, "sites": [["Li", "1a", 0, 0, 0], ["Y", "1b", 0, 0, 0.5], ["Ga", "2h", "1/3", "2/3", 0.1891], ["Ga", "2i", "2/3", "1/3", 0.2769]], "relaxed_in": "r²SCAN", "starting_structure": "a measured one from the Crystallography Open Database", "slab": {"atoms": 60, "thickness_A": 16.4, "surface_cell": {"a": 8.14, "b": 8.59, "gamma": 105.3}}}, "values": {"mean_surface_energy_J_per_m2": 1.12, "work_function_eV": [3.78, 3.52], "mean_tensile_surface_stress_averaged_over_directions_N_per_m": 1.1, "outer_atoms_move_out_from_slab_middle_A": [{"Li": -0.28}, {"Li": -0.1}]}, "ground_state": {"method": "r²SCAN", "program": "dft", "energy_above_hull_meV_per_atom": 0, "magnetic_order": "none"}, "notes_on_the_results": {"notes": ["Relaxing forms new Ga–Ga bonds of 2.66 Å in place of severed ones.", "It moves Ga atoms by up to 1.0 Å, so the values are of a face that has rearranged, and may no longer end as it was cut.", "Another cut of this face gives 1.11 J/m², as the mean of its two sides."]}, "run_times": {"this_property": ["The learned potential PET-OMat, first guess at the structure, which DFT may not use (6 atoms): 7 s on 4 vCPUs (Intel Xeon).", "The learned potential PET-OMat, screening and relaxations of candidate slabs, 3 runs (at most 112 atoms): from 56 s (1 face) to 6.8 min (12 faces) on 16 vCPUs (AMD EPYC), summing to 8.7 min.", "r²SCAN relaxation in a fixed cell (12 atoms, 81 k-points, cell with vacuum, 5 steps): 14 s on 4 vCPUs (AMD EPYC 9R45).", "r²SCAN relaxation in a fixed cell, 5 runs (cell with vacuum): from 24 s (24 atoms, 54 k-points, 6 steps) to 2.6 min (60 atoms, 25 k-points, 5 steps) on 16 vCPUs, summing to 5.6 min.", "r²SCAN single point, 7 runs: from 19 s (12 atoms, 169 k-points, cell with vacuum) to 5.4 min (30 atoms, 91 k-points, cell with vacuum) on 4 vCPUs (Intel Xeon), summing to 14 min.", "r²SCAN single point, 3 runs (24 atoms, 104 k-points, cell with vacuum): 21 to 43 s each on 16 vCPUs, summing to 88 s.", "r²SCAN single point (60 atoms, 49 k-points, cell with vacuum): 7 s on one H100 GPU.", "Together these used 5.2 vCPU-hours and 7 s of an H100.", "These runs were for 6 cuts of its faces together."]}}